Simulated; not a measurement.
{"material": "amorphous SiO₂/largely crystalline HfO₂ with an oxide layer of 75% Nb and 25% Li", "family": "dipole layers between amorphous silica and largely crystalline hafnia", "design": {"dopant": "Li", "codopant": "Nb", "share": 75}, "added_cations_1e14_per_cm2": {"Li": 1.81, "Nb": 5.44}, "method": "Learned potentials made this structure. NEP89 quenched the two films, and PET-MAD relaxed them, and then, with every mass set to 25 u, melted the middle of the stack at 5000 K, held it at 3200 K for 4.5 ps, cooled it to 1400 K in 9 ps and then to 100 K, and relaxed it. r²SCAN at 500 eV (PAW, Γ point, dipole correction) then relaxed it for up to 12 steps, towards 0.12 eV/Å. Atoms tagged 0 stayed where the potentials put them, and those tagged 2 moved as one body. The undoped stacks' and crystalline oxides' values were calculated beforehand in the DFT code, with the same PAW files. A threshold shift is the vacuum step of a blank, which is the same stack with a layer of HfO₂, less this stack's.", "check_against_measurements": "This method missed its check: for six elements, differences between mean shifts were 0.32 V off, where 0.25 was allowed and predicting no change gives 0.44. That supports a large change's direction, and not its size. The other quantities are unchecked. No measured shift was compared for Li. No measured shift was compared for Nb.", "limits": "There is no silicon channel, gate metal or fixed charge, and the layer was put at the interface by hand. The potentials have no explicit long-range electrostatics. PET-MAD's energies favour large dipoles more than r²SCAN's do, so it probably exaggerates differences between layers. The slab's free faces can set its gap. The melt's height is fixed by an assumed volume for each oxide, which the added thickness mostly repeats.", "note": "This is one small glass. Its step scatters from glass to glass by 0.6 to 1.2 V, depending on the layer, so only the mean of many is a prediction. A state's shares are as the DFT code divides it among the atoms, and another division would give other shares.", "zero_of_the_shifts": "The blank only adds HfO₂ to HfO₂, which should shift nothing, yet its vacuum step lies 0.26 ± 0.05 V from that of the stack with no layer, for an unknown cause. So the zero of these shifts is unsure by about that much, and those from the blank were mostly more negative than the measured ones.", "threshold_shift_of_all_cells_V": {"mean": -0.38, "standard_error": 0.066, "cells": 128, "mean_from_the_stack_with_no_layer": -0.116}, "r2SCAN": {"vacuum_step_hafnia_less_silica_eV": -1.295, "slab_gap_eV": 3.221, "highest_filled_state_shares": {"O": 0.96, "Si": 0.01, "Hf": 0.02, "Nb": 0.02, "Li": 0.0}, "lowest_empty_state_shares": {"O": 0.34, "Si": 0.0, "Hf": 0.07, "Nb": 0.59, "Li": 0.0}, "threshold_shift_V": -0.401, "largest_force_left_eV_per_angstrom": 0.092, "dopants": {"Li": {"effective_coordination_number": 3.86, "oxygen_bond_angstrom": 1.987, "share_of_its_oxygens_on_Si": 0.33, "share_of_its_oxygens_on_Hf": 0.78}, "Nb": {"effective_coordination_number": 4.77, "oxygen_bond_angstrom": 1.931, "share_of_its_oxygens_on_Si": 0.14, "share_of_its_oxygens_on_Hf": 0.79}}, "Si_O_Si_bridges": 45, "oxygens_on_one_Si": 6, "O_O_bonds": 0}, "structure_from_the_learned_potentials": {"cell_angstrom": [10.5, 10.5, 29.0], "elements": "O O O O O Si Si O O O O O O O Si O O Si O O O Si Si Si Si O O Si O O O Si O Si O O O O O O O Si O O O Si O Si O O Si Si O O Si O Si O O Si Si O O O Si O Si O O Si O Si O O O O Hf Hf O Hf Hf O O O O O O O O Hf O O Hf Hf O Hf O Hf Hf O O O Hf O Hf Hf O Hf O Hf O O O O Hf O Hf Hf O Hf O Hf O Hf O O O O O O O O O O O O O O O Hf Hf Hf O O O O Nb Nb Nb O Nb O O O O O O O O O Nb Li Li O Nb O O O", "tags": "000100001100000111100001011101001111100100100110101111101101001110011110211212212211111222212122211111211222112122121222111211122212112221212112111111111111111111111111", "positions_angstrom": [[8.595, 2.858, 5.154], [7.49, 2.323, 7.465], [4.572, 2.184, 7.749], [4.797, 4.086, 11.965], [8.938, 7.068, 8.406], [7.246, 3.088, 6.056], [4.482, 1.883, 6.16], [7.182, 4.684, 6.338], [7.5, 3.72, 11.673], [6.007, 0.148, 9.127], [0.291, 10.341, 7.819], [3.583, 8.041, 5.703], [9.866, 8.601, 6.113], [5.073, 6.066, 6.267], [10.054, 2.414, 5.757], [10.102, 4.539, 11.378], [2.227, 5.151, 12.005], [4.986, 1.446, 9.144], [3.575, 0.786, 9.639], [5.875, 2.416, 5.476], [7.478, 7.368, 6.304], [3.532, 6.531, 6.307], [8.811, 2.454, 8.387], [6.025, 3.048, 11.685], [6.568, 6.095, 6.841], [8.696, 3.756, 9.318], [1.969, 9.377, 10.394], [1.419, 1.925, 12.66], [2.935, 6.519, 7.827], [3.348, 4.527, 9.796], [10.207, 0.818, 5.419], [3.209, 9.513, 6.29], [2.584, 2.674, 11.787], [1.083, 7.82, 13.319], [0.644, 9.265, 12.707], [0.689, 0.998, 11.526], [8.977, 1.147, 9.291], [2.65, 5.409, 5.493], [6.499, 6.269, 8.462], [5.654, 2.449, 10.211], [4.184, 0.282, 5.915], [2.167, 3.931, 6.034], [1.132, 5.849, 9.69], [8.343, 9.506, 7.932], [10.048, 2.59, 7.367], [7.646, 6.918, 9.415], [9.777, 5.11, 15.664], [9.527, 10.202, 8.829], [8.071, 5.982, 10.625], [0.786, 3.398, 5.331], [3.279, 4.086, 11.379], [0.669, 9.91, 11.233], [9.94, 9.506, 10.231], [6.318, 10.053, 11.759], [0.834, 5.601, 11.295], [2.064, 4.099, 7.668], [3.249, 9.7, 9.482], [2.082, 1.022, 13.839], [1.741, 9.798, 5.695], [8.606, 4.462, 10.767], [8.673, 8.107, 7.137], [3.147, 9.31, 7.893], [0.433, 6.888, 12.145], [4.473, 8.889, 10.254], [6.016, 9.481, 10.278], [3.262, 2.797, 5.629], [2.335, 5.307, 8.739], [7.062, 8.301, 9.998], [7.011, 10.335, 14.39], [6.022, 0.352, 13.168], [4.242, 9.156, 15.715], [0.245, 10.005, 6.229], [3.897, 2.691, 23.779], [2.577, 6.248, 19.669], [4.956, 4.429, 17.96], [1.455, 2.69, 23.839], [6.235, 2.819, 18.586], [2.604, 4.44, 23.414], [9.105, 7.94, 21.825], [8.426, 0.436, 16.306], [0.016, 6.189, 22.315], [9.145, 9.695, 23.775], [0.181, 7.776, 18.042], [10.216, 6.216, 20.228], [8.176, 7.234, 17.743], [4.866, 9.785, 20.236], [4.396, 5.171, 14.83], [9.145, 2.694, 23.777], [6.703, 2.692, 23.832], [2.604, 0.94, 23.413], [6.384, 0.942, 22.014], [5.09, 6.097, 20.068], [7.85, 4.441, 23.406], [3.654, 4.513, 19.66], [1.455, 9.688, 23.838], [0.018, 2.692, 22.309], [9.107, 0.948, 21.821], [8.838, 4.515, 19.74], [8.823, 0.93, 19.71], [5.321, 8.102, 18.473], [10.326, 4.408, 18.427], [9.748, 0.776, 17.942], [2.604, 7.938, 23.415], [1.928, 10.2, 16.3], [9.672, 7.233, 16.186], [5.266, 6.192, 22.305], [6.38, 4.442, 22.015], [7.851, 7.941, 23.407], [7.7, 6.258, 19.931], [3.852, 7.218, 15.117], [3.857, 0.942, 21.827], [2.443, 4.084, 17.993], [6.704, 6.192, 23.83], [3.897, 9.694, 23.784], [3.711, 7.854, 19.767], [3.856, 7.946, 21.828], [9.132, 7.781, 19.579], [7.854, 0.942, 23.404], [1.132, 0.941, 22.023], [0.02, 9.689, 22.308], [9.687, 9.412, 16.317], [6.414, 6.202, 18.277], [7.575, 9.661, 19.608], [5.266, 2.692, 22.306], [5.033, 2.827, 20.168], [1.858, 4.117, 15.097], [10.256, 2.545, 20.138], [1.13, 4.442, 22.028], [1.457, 6.189, 23.845], [3.9, 6.192, 23.781], [7.456, 4.409, 18.152], [6.705, 9.692, 23.833], [2.492, 2.786, 20.047], [10.145, 9.677, 20.036], [9.102, 4.448, 21.822], [3.853, 4.446, 21.825], [9.145, 6.191, 23.786], [5.451, 7.819, 13.756], [1.132, 7.936, 22.026], [3.349, 0.847, 19.751], [5.266, 9.693, 22.309], [0.767, 9.808, 17.858], [1.667, 1.03, 18.63], [6.382, 7.943, 22.016], [8.946, 2.14, 15.44], [4.836, 0.96, 18.346], [6.536, 8.329, 15.149], [6.044, 9.897, 18.521], [3.293, 0.415, 15.191], [4.482, 0.045, 13.538], [1.039, 2.904, 18.566], [0.523, 7.5, 14.777], [8.177, 7.592, 14.882], [7.31, 1.17, 17.973], [7.72, 2.694, 19.987], [0.729, 2.556, 16.708], [6.166, 1.93, 12.842], [2.519, 9.359, 19.204], [2.709, 7.754, 13.498], [2.91, 6.227, 16.575], [3.332, 4.387, 16.08], [0.99, 6.087, 18.728], [4.12, 8.768, 12.591], [6.823, 9.556, 16.793], [10.397, 3.415, 15.238], [5.817, 6.971, 16.282], [3.806, 2.041, 15.882], [0.318, 2.859, 13.424]]}, "structure_after_r2SCAN": {"cell_angstrom": [10.5, 10.5, 29.0], "elements": "O O O O O Si Si O O O O O O O Si O O Si O O O Si Si Si Si O O Si O O O Si O Si O O O O O O O Si O O O Si O Si O O Si Si O O Si O Si O O Si Si O O O Si O Si O O Si O Si O O O O Hf Hf O Hf Hf O O O O O O O O Hf O O Hf Hf O Hf O Hf Hf O O O Hf O Hf Hf O Hf O Hf O O O O Hf O Hf Hf O Hf O Hf O Hf O O O O O O O O O O O O O O O Hf Hf Hf O O O O Nb Nb Nb O Nb O O O O O O O O O Nb Li Li O Nb O O O", "tags": "000100001100000111100001011101001111100100100110101111101101001110011110211212212211111222212122211111211222112122121222111211122212112221212112111111111111111111111111", "positions_angstrom": [[8.595, 2.858, 5.154], [7.49, 2.323, 7.465], [4.572, 2.184, 7.749], [4.802, 4.126, 11.908], [8.938, 7.068, 8.406], [7.246, 3.088, 6.056], [4.482, 1.883, 6.16], [7.182, 4.684, 6.338], [7.485, 3.695, 11.642], [5.959, 0.116, 8.977], [0.291, 10.341, 7.819], [3.583, 8.041, 5.703], [9.866, 8.601, 6.113], [5.073, 6.066, 6.267], [10.054, 2.414, 5.757], [10.07, 4.562, 11.377], [2.187, 5.181, 11.964], [4.964, 1.422, 9.121], [3.568, 0.755, 9.657], [5.875, 2.416, 5.476], [7.478, 7.368, 6.304], [3.532, 6.531, 6.307], [8.811, 2.454, 8.387], [5.998, 3.058, 11.646], [6.568, 6.095, 6.841], [8.695, 3.766, 9.305], [1.984, 9.264, 10.386], [1.415, 1.874, 12.413], [2.935, 6.519, 7.827], [3.38, 4.6, 9.781], [10.207, 0.818, 5.419], [3.209, 9.513, 6.29], [2.589, 2.715, 11.668], [1.018, 7.851, 13.171], [0.511, 9.314, 12.654], [0.765, 0.957, 11.238], [8.976, 1.145, 9.295], [2.65, 5.409, 5.493], [6.499, 6.269, 8.462], [5.645, 2.41, 10.191], [4.184, 0.282, 5.915], [2.167, 3.931, 6.034], [1.082, 5.804, 9.628], [8.343, 9.506, 7.932], [10.048, 2.59, 7.367], [7.647, 6.912, 9.406], [9.503, 4.964, 15.182], [9.527, 10.202, 8.829], [8.041, 5.981, 10.628], [0.786, 3.398, 5.331], [3.278, 4.146, 11.349], [0.658, 9.855, 11.146], [9.921, 9.433, 10.182], [6.338, 10.177, 11.558], [0.799, 5.61, 11.232], [2.064, 4.099, 7.668], [3.242, 9.672, 9.472], [2.048, 0.944, 13.57], [1.741, 9.798, 5.695], [8.584, 4.466, 10.754], [8.673, 8.107, 7.137], [3.147, 9.31, 7.893], [0.395, 6.971, 11.948], [4.485, 8.859, 10.203], [6.014, 9.479, 10.152], [3.262, 2.797, 5.629], [2.335, 5.307, 8.739], [7.074, 8.305, 9.964], [6.957, 10.225, 14.107], [5.943, 0.353, 12.977], [4.208, 9.103, 15.507], [0.245, 10.005, 6.229], [3.521, 2.388, 23.224], [2.203, 5.974, 19.3], [4.569, 4.135, 17.43], [1.08, 2.388, 23.285], [5.858, 2.51, 18.016], [2.229, 4.137, 22.859], [8.729, 7.637, 21.27], [8.224, 0.257, 15.809], [-0.36, 5.886, 21.76], [8.77, 9.392, 23.22], [-0.081, 7.507, 17.564], [9.864, 5.873, 19.657], [7.935, 6.919, 17.223], [4.526, 9.494, 19.674], [4.047, 5.12, 14.41], [8.769, 2.391, 23.223], [6.328, 2.389, 23.277], [2.228, 0.637, 22.858], [6.009, 0.639, 21.459], [4.743, 5.8, 19.514], [7.475, 4.138, 22.852], [3.27, 4.262, 19.148], [1.079, 9.385, 23.283], [-0.358, 2.389, 21.754], [8.732, 0.645, 21.267], [8.465, 4.203, 19.178], [8.448, 0.652, 19.176], [5.009, 7.791, 17.927], [9.88, 4.029, 17.802], [9.477, 0.597, 17.477], [2.228, 7.636, 22.86], [1.794, 10.024, 15.897], [9.455, 6.968, 15.727], [4.89, 5.889, 21.75], [6.005, 4.139, 21.46], [7.476, 7.638, 22.852], [7.352, 5.982, 19.387], [3.73, 7.149, 14.878], [3.481, 0.639, 21.273], [1.98, 3.985, 17.545], [6.329, 5.89, 23.276], [3.522, 9.391, 23.23], [3.364, 7.555, 19.204], [3.48, 7.643, 21.273], [8.843, 7.478, 19.042], [7.478, 0.639, 22.85], [0.757, 0.638, 21.469], [-0.356, 9.386, 21.754], [9.495, 9.226, 15.837], [6.112, 5.93, 17.752], [7.192, 9.426, 19.062], [4.891, 2.389, 21.751], [4.627, 2.45, 19.593], [1.572, 4.097, 14.848], [9.877, 2.284, 19.618], [0.755, 4.14, 21.473], [1.081, 5.886, 23.291], [3.524, 5.889, 23.227], [7.062, 4.119, 17.614], [6.329, 9.39, 23.278], [2.122, 2.536, 19.514], [9.785, 9.388, 19.49], [8.726, 4.145, 21.268], [3.477, 4.143, 21.27], [8.77, 5.888, 23.232], [5.302, 7.76, 13.347], [0.757, 7.633, 21.471], [3.066, 0.582, 19.214], [4.89, 9.39, 21.754], [0.484, 9.561, 17.365], [1.346, 0.75, 18.19], [6.006, 7.64, 21.461], [8.71, 2.014, 15.006], [4.497, 0.625, 17.742], [6.493, 8.11, 14.668], [5.706, 9.577, 17.9], [3.198, 0.336, 14.951], [4.418, -0.013, 13.321], [0.695, 2.614, 18.07], [0.537, 7.343, 14.6], [8.108, 7.388, 14.263], [6.969, 0.921, 17.372], [7.319, 2.394, 19.433], [0.56, 2.23, 16.193], [6.075, 1.955, 12.825], [2.203, 9.066, 18.65], [2.636, 7.853, 13.284], [2.922, 6.171, 16.401], [3.129, 4.265, 15.733], [0.692, 5.754, 18.214], [4.004, 8.735, 12.307], [6.77, 9.187, 16.361], [10.171, 3.249, 14.866], [5.71, 6.731, 15.744], [3.636, 2.053, 15.576], [0.211, 2.71, 13.112]]}, "run_times": ["melt and quench of 2 cells with the learned potential PET-MAD, 64 runs (168 atoms): 2,368 to 6,025 s each on 4 vCPUs (AMD EPYC, Intel Xeon).", "r²SCAN relaxation, 128 runs (168 atoms): 86 to 1,017 s each on 16 vCPUs (AMD EPYC, Intel Xeon).", "HSE06 single point, 4 runs (168 atoms): 381 to 480 s each on 16 vCPUs (AMD EPYC)."]}